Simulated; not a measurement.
{"material": "ZrSeS on MoS₂", "family": "stacked monolayers of transition-metal dichalcogenides", "design": {"first": "MoS2", "second": "ZrSeS"}, "what": "The band offsets of one monolayer on another. The barrier for an electron is the second sheet's conduction edge less the first's, and for a hole the first's valence edge less the second's. Where a sheet's two faces are of different elements, the one named last faces the other sheet. A polar sheet's free structure may be given either way up. No sheet's stability was tested. Structures are Cartesian, in Å.", "method": "Each free sheet is relaxed in r²SCAN+rVV10 within its structure type, after a rough relaxation in PBEsol. Its band edges against the vacuum are HSE06's, with r²SCAN's shift by spin–orbit coupling. A slightly strained common cell, relaxed in r²SCAN+rVV10, adds the dipole that joining makes. It stands for a twisted or incommensurate stack, on which the spacing and binding depend. The sheets' mixing of states and screening of each other are left out, as are excitons, and an alloy is one ordered cell. All is in VASP, without spin polarisation.", "check_against_measurements": {"summary": "Five measured barriers for electrons, all between dichalcogenides of Mo, W or Pt, were missed by 0.07 eV on average, and the difference between two that share a sheet by 0.13 eV, against 0.29 for predicting no change. Three are differences of excitons' energies that neglect their binding, so are probably too small (Baranowski 2017, Catanzaro 2023, Zhao 2024), one is converted from a valence offset (Li 2021, with Goryca 2019's gaps), and the only one from tunnelling spectra was missed by 0.26 eV (Zhang 2025). No polar sheet, no sheet of Zr, Hf or Pd, and no gap or binding energy was checked.", "properties": {"barrier for electrons": {"bar": "missed, with only five measured junctions and four independent changes, where it asks for six of each (their error in a change was 0.13 eV, against 0.29 for predicting none)", "least_change_taken_as_resolved": "0.3 eV"}}, "failed": {"barrier for holes": "an error in a change of 1.12 eV, against a bar of 0.35 and 1.07 for predicting no change, mostly through three doubtful measurements among nine"}}, "caution": "Some of these results are doubtful; see the notes after them.", "first": {"name": "MoS2", "formula": "MoS2", "structure_type": "trigonal prisms, like MoS₂", "edges_against_the_facing_vacuum_eV": {"r2SCAN": {"valence": -6.111, "conduction": -4.344}, "HSE06": {"valence": -6.361, "conduction": -4.207}, "HSE06_with_spin_orbit_shift": {"valence": -6.286, "conduction": -4.212}}, "edges_in_this_cell's_zone": ["K", "K"], "gap_eV": 2.074, "least_direct_gap_eV": 2.074, "vacuum_rise_from_far_to_facing_side_eV": 0.0, "before_relaxing": {"symbols": ["S", "Mo", "S"], "cell": [[3.1571, 0.0, 0.0], [-1.57855, 2.734129, 0.0], [0.0, 0.0, 17.153204]], "positions": [[-0.0, 1.822753, 7.0], [0.0, 0.0, 8.576602], [-0.0, 1.822753, 10.153204]]}, "relaxed": {"symbols": ["S", "Mo", "S"], "cell": [[3.174149, 0.0, 0.0], [-1.587075, 2.748894, 0.0], [0.0, 0.0, 17.111484]], "positions": [[-0.0, 1.832596, 7.0], [-0.0, 0.0, 8.555742], [-0.0, 1.832596, 10.111484]]}}, "second": {"name": "ZrSeS", "formula": "ZrSeS", "structure_type": "octahedra, like CdI₂", "edges_against_the_facing_vacuum_eV": {"r2SCAN": {"valence": -6.17, "conduction": -5.092}, "HSE06": {"valence": -6.421, "conduction": -4.932}, "HSE06_with_spin_orbit_shift": {"valence": -6.305, "conduction": -4.929}}, "edges_in_this_cell's_zone": ["Γ", "M"], "gap_eV": 1.376, "least_direct_gap_eV": 1.981, "vacuum_rise_from_far_to_facing_side_eV": -0.084, "before_relaxing": {"symbols": ["S", "Zr", "Se"], "cell": [[3.6751, 0.0, 0.0], [-1.83755, 3.18273, 0.0], [0.0, 0.0, 17.151943]], "positions": [[-0.0, 2.12182, 7.0], [0.0, 0.0, 8.450097], [1.83755, 1.06091, 10.151943]]}, "relaxed": {"symbols": ["S", "Zr", "Se"], "cell": [[3.73564, 0.0, 0.0], [-1.86782, 3.235159, 0.0], [0.0, 0.0, 17.006284]], "positions": [[-0.0, 2.156773, 7.0], [-0.0, 0.0, 8.38677], [1.86782, 1.078386, 10.006284]]}}, "alignment": "type II, with electrons in ZrSeS and holes in MoS₂, 1.37 eV apart", "barriers_from_first_into_second_eV": {"electron": -0.704, "hole": 0.007}, "stack": {"principal_strains": [[0.0097, 0.0097], [-0.0094, -0.0094]], "spacing_A": 3.369, "rigid_binding_meV_per_A2": 15.55, "rise_of_second_sheet_by_the_dipole_eV": 0.013, "before_relaxing": {"symbols": ["S", "Mo", "S", "S", "Mo", "S", "S", "Mo", "S", "S", "Mo", "S", "S", "Zr", "Se", "S", "Zr", "Se", "S", "Zr", "Se"], "cell": [[6.409598, 0.0, 0.0], [-3.2048, 5.550875, 0.0], [0.0, 0.0, 23.519768]], "positions": [[0.0, 1.850292, 7.0], [0.0, 0.0, 8.555742], [0.0, 1.850292, 10.111484], [-1.6024, 4.625729, 7.0], [-1.6024, 2.775438, 8.555742], [-1.6024, 4.625729, 10.111484], [3.204799, 1.850292, 7.0], [3.204799, 0.0, 8.555742], [3.204799, 1.850292, 10.111484], [1.602399, 4.625729, 7.0], [1.602399, 2.775438, 8.555742], [1.602399, 4.625729, 10.111484], [2.446533, 0.17, 13.513484], [3.514799, 2.020292, 14.900254], [1.378266, 2.020292, 16.519768], [-0.758267, 2.020292, 13.513484], [0.31, 3.870584, 14.900254], [-1.826533, 3.870584, 16.519768], [2.446532, 3.870583, 13.513484], [0.31, 0.17, 14.900254], [4.583066, 0.17, 16.519768]]}, "relaxed": {"symbols": ["S", "Mo", "S", "S", "Mo", "S", "S", "Mo", "S", "S", "Mo", "S", "S", "Zr", "Se", "S", "Zr", "Se", "S", "Zr", "Se"], "cell": [[6.409598, 0.0, 0.0], [-3.2048, 5.550875, 0.0], [0.0, 0.0, 23.494906]], "positions": [[0.000176, 1.850052, 7.0], [-0.000318, -0.00077, 8.546302], [0.003765, 1.849623, 10.086735], [-1.60304, 4.625219, 7.000923], [-1.602371, 2.774656, 8.546613], [-1.603763, 4.622913, 10.0936], [3.204378, 1.850295, 7.000978], [3.203252, 0.000384, 8.547088], [3.205415, 1.850642, 10.095402], [1.601681, 4.625871, 7.000558], [1.603294, 2.776254, 8.546297], [1.599021, 4.628506, 10.091264], [2.447393, 0.169775, 13.458462], [3.515387, 2.020766, 14.861995], [1.378756, 2.020593, 16.494321], [-0.760671, 2.020893, 13.463061], [0.30988, 3.871089, 14.862179], [-1.825866, 3.871604, 16.494906], [2.448718, 3.86932, 13.460038], [0.310324, 0.170005, 14.861425], [4.58338, 0.169896, 16.494525]]}}, "notes_on_the_results": {"warnings": ["One barrier is too near zero for this method to settle the type of alignment."]}, "run_times": ["r²SCAN+rVV10 relaxation of a free sheet in VASP, on 10×10 k-points (3 atoms): 214 s on 16 vCPUs (AMD EPYC).", "r²SCAN and HSE06 bands of a free sheet in VASP, on 18×18 k-points (3 atoms): 207 s on 16 vCPUs (AMD EPYC).", "r²SCAN bands of a free sheet with spin–orbit coupling in VASP, on 36×36 k-points (3 atoms): 238 s on 16 vCPUs (AMD EPYC).", "r²SCAN+rVV10 relaxation of a free sheet in VASP, on 9×9 k-points (3 atoms): 398 s on 16 vCPUs (AMD EPYC).", "r²SCAN and HSE06 bands of a free sheet in VASP, on 12×12 k-points (3 atoms): 125 s on 16 vCPUs (Intel Xeon).", "r²SCAN bands of a free sheet with spin–orbit coupling in VASP, on 24×24 k-points (3 atoms): 272 s on 16 vCPUs (AMD EPYC).", "r²SCAN+rVV10 search for the stack's spacing in VASP, on 4×4 k-points (21 atoms): 213 s on 16 vCPUs (AMD EPYC).", "r²SCAN+rVV10 relaxation of the stack in VASP, on 4×4 k-points (21 atoms): 477 s on 16 vCPUs (AMD EPYC).", "r²SCAN+rVV10 energy and dipole of the stack in VASP, on 4×4 k-points (21 atoms): 254 s on 16 vCPUs (Intel Xeon).", "r²SCAN+rVV10 energy and dipole of the stack's lower sheet in VASP, on 4×4 k-points (12 atoms): 141 s on 16 vCPUs (AMD EPYC).", "r²SCAN+rVV10 energy and dipole of the stack's upper sheet in VASP, on 4×4 k-points (9 atoms): 130 s on 16 vCPUs (AMD EPYC)."]}